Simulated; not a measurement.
{"formula": "CsNaMoO4·2H2O", "space_group": "P2_12_12_1", "property": "refractive index and optical absorption", "method": {"name": "r²SCAN by independent particles, moved to HSE06's gap, without excitons, local fields, phonons or spin–orbit coupling", "program": "dft", "known_error": "In our tests on 54 crystals with direct gaps over 1.2 eV, it missed the refractive index measured below the gap by 3% on average, while Abbe numbers were about a quarter too high, and absorption near the edge was often only half the measured."}, "notes": ["The onsets share the error of HSE06's gap. In our tests on 35 oxides of early transition metals to which it gave over 4 eV, HSE06's gap was always wider than the measured one, mostly an edge of absorption, by 1.0 eV on average.", "Coordinates of k are in the reciprocal axes of the conventional cell.", "The remaining notes are on the crystal's structure and ground state.", "In a wide-gap oxide of Ti, V, Nb, Ta, Mo or W, the gap in r²SCAN is typically 0 to 15% below the measured edge of absorption, by our tests."], "values": {"refractive_index_at_long_wavelengths": 1.66, "electronic_permittivity": 2.76, "refractive_index_at_589_nm": 1.69, "refractive_index_at_589_nm_by_polarisation": {"along a": 1.67, "along b": 1.69, "along c": 1.69}, "birefringence_at_long_wavelengths": 0.021, "birefringence_at_589_nm": 0.022, "abbe_number": 38, "onset_of_direct_absorption_at_1_per_μm_eV": 6.25, "onset_above_band_gap_eV": 0.04, "onset_of_direct_absorption_at_10_per_μm_eV": 6.29, "direct_absorption_at_589_nm_per_μm": 0, "efficiency_of_an_ideal_solar_cell_0.5_μm_thick_by_direct_absorption_percent": 0.0}, "structure": {"cell": {"a": 6.356, "b": 8.594, "c": 13.627}, "sites": [["Cs", "4a", 0.0659, 0.1442, 0.1406], ["Na", "4a", 0.1318, 0.2405, 0.4934], ["Mo", "4a", 0.0604, 0.089, 0.8608], ["O", "4a", 0.0395, 0.2675, 0.9246], ["O", "4a", 0.1001, 0.9396, 0.9478], ["O", "4a", 0.1209, 0.578, 0.9121], ["O", "4a", 0.1303, 0.707, 0.1288], ["O", "4a", 0.1766, 0.5569, 0.7056], ["O", "4a", 0.2262, 0.9004, 0.2782], ["H", "4a", 0.1332, 0.5848, 0.8407], ["H", "4a", 0.0909, 0.4671, 0.9228], ["H", "4a", 0.1709, 0.7801, 0.181], ["H", "4a", 0.1825, 0.6065, 0.1527]], "relaxed_in": "r²SCAN", "starting_structure": "a measured one from the Crystallography Open Database"}, "ground_state": {"method": "r²SCAN", "program": "dft", "energy_above_hull_meV_per_atom": 0, "magnetic_order": "none"}, "notes_on_the_results": {"notes": ["Every transition is moved up by 1.11 eV, which makes the least direct gap 6.25 eV, as in HSE06. The band gap in HSE06 is 6.22 eV, and without phonons nothing is absorbed between the two.", "The transition across r²SCAN's least direct gap, at a point near k = (0.43, 0, 0), is weak: its Kane energy 2|p|²/m is 0.20 eV, as a mean over polarisations (0.06 along a, 0.05 along b and 0.48 along c). Several states lie at each end, and the Kane energy is summed over those at one end. The first transition at that point whose mean Kane energy is 1 eV or more lies 0.10 eV higher. But absorption is strong just above that gap, so the transition across the least direct gap doesn't describe the edge.", "Up to 13 eV, the mean ε₂, smoothed by 0.1 eV, has peaks of 6.7 at 6.5 eV, 3.1 at 8.5 eV, 4.3 at 9.3 eV and 3.4 at 10.9 eV."]}, "run_times": {"this_property": ["HSE06 single point with band energies (52 atoms, 8 k-points, bands at 7 k-points): 43 s on 32 vCPUs (AMD EPYC).", "r²SCAN single point with independent-particle optics (52 atoms, 24 k-points, 12-point k-mesh for the optics, 321 bands, k·p interpolation between the k-points): 74 s on 16 vCPUs (AMD EPYC).", "r²SCAN single point with independent-particle optics (52 atoms, 24 k-points, 1 k-point for the optics, 119 empty bands): 42 s on 16 vCPUs (AMD EPYC).", "Together these used 54 vCPU-minutes."]}}